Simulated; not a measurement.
{"formula": "GdB2C2", "space_group": "P4/mbm", "property": "magnetic moments under pressure", "method": {"name": "r²SCAN, from cells of slightly less and more volume with the shape and atoms relaxed, at 0 K", "program": "dft", "known_error": "In our tests of r²SCAN on three strongly magnetic metals, the net moment's fall with pressure was within 12% of the measured one in two of them, but three times too small in YFe₂, and in 29 crystals whose d ln m/d ln V was 1 or more, another meta-GGA found no magnetic order in half, and typically differed by a factor of two in the rest."}, "notes": ["The remaining notes are on the crystal's structure and ground state.", "r²SCAN can choose the wrong magnetic order in a metal."], "structure": {"cell": {"a": 5.348, "c": 3.659}, "sites": [["Gd", "2a", 0, 0, 0], ["B", "4h", 0.1369, 0.6369, 0.5], ["C", "4h", 0.3382, 0.8382, 0.5]], "relaxed_in": "r²SCAN", "starting_structure": "a calculated one from the Materials Project"}, "values": {"log_moment_slope_with_log_volume": 0.02, "hydrostatic_bulk_modulus_GPa": 158}, "ground_state": {"method": "r²SCAN", "program": "dft", "energy_above_hull_meV_per_atom": 0, "magnetic_order": "antiferromagnetic"}, "notes_on_the_results": {"notes": ["With 2% less and more volume (steps of 0.02 in ln V), and the shape and atoms relaxed, in the same magnetic order, the pressure changes by +3.28 and −3.04 GPa, which is a bulk modulus of 158 GPa. Each 1% of volume changes a by 0.18% and c by 0.63%.", "The integral of the spin density's size, which is 1.45 μB per atom, changes by −0.03% when squeezed and by +0.03% when stretched, so d ln m/d ln V is 0.02."]}, "run_times": {"this_property": ["r²SCAN relaxation in a fixed cell, 5 runs (10 atoms, 882 k-points, spin-polarised): from 10 s (1 step) to 21 s (4 steps) on 16 vCPUs (AMD EPYC), summing to 69 s."]}}